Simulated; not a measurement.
{"formula": "K2UO2S2", "space_group": "C2/m", "property": "relaxed structure and formation energy", "method": {"name": "r²SCAN", "program": "dft", "known_error": "On compounds of Pa to Cm in our tests, with or without rVV10, it missed over 50 measured formation enthalpies by 0.07 to 0.08 eV per atom and 147 volumes by 2.2% on average. Its competing phases and elements may have used any of our builds. Put on one zero, their energies agreed within 0.13 meV per atom in nine of ten, but about one magnetic run in fifty ended in another state."}, "notes": ["A learned potential took the relaxation's first steps, and DFT finished it. No distortion of lower symmetry was looked for, except any that an order of spins or orbitals brings, so the crystal may be unstable against one.", "The values with spin–orbit coupling rest on a further run, with no atom moved. All the others leave it out. With Pa to Cm we haven't tested the coupling's effect on the formation energy against measurement, and it can differ much between functionals and between programs.", "The hull is built from a list of measured and predicted phases of these elements, in the same method. Most of those were relaxed by a learned potential and then loosely by DFT, which in a few left the potential's cell as it was.", "In our tests the cohesive energies of Th to Cm missed by up to 1 eV per atom.", "Our list of phases has no other structure of this formula, so none was compared.", "Uranium has no stable isotope, so this crystal is radioactive.", "The gap in r²SCAN is typically 20 to 30% too narrow, by our tests.", "With spin–orbit coupling a gap in r²SCAN is usually too narrow, so it needn't be nearer the real one than the gap without."], "structure": {"cell": {"a": 12.578, "b": 4.069, "c": 7.336, "beta": 120.65}, "sites": [["K", "4i", 0.1798, 0, 0.7006], ["U", "2a", 0, 0, 0], ["O", "4i", 0.1618, 0, 0.0686], ["S", "4i", 0.4525, 0, 0.7225]], "relaxed_in": "r²SCAN", "before_relaxation": {"source": "a guess, made by putting other elements into another crystal's structure, and relaxing or resizing it with learned potentials", "space_group": "C2/m", "cell": {"a": 12.708, "b": 4.047, "c": 7.329, "beta": 120.44}, "sites": [["K", "4i", 0.1808, 0, 0.7012], ["U", "2a", 0, 0, 0], ["O", "4i", 0.1593, 0, 0.0592], ["S", "4i", 0.4466, 0, 0.7183]]}}, "values": {"formation_energy_eV_per_atom": -2.308, "energy_above_hull_meV_per_atom": 0, "cohesive_energy_eV_per_atom": 4.99, "band_gap_eV": 1.65, "gap_is_direct": false, "least_direct_gap_eV": 1.67, "density_g_per_cm3": 4.24, "volume_Å3_per_atom": 23.07, "magnetic_order": "none", "formation_energy_with_spin_orbit_eV_per_atom": -2.328, "band_gap_with_spin_orbit_eV": 1.31, "least_direct_gap_with_spin_orbit_eV": 1.35, "dimensions_of_bonding": 3, "is_polar": false, "nearest_neighbours_Å": {"U–O": 1.83, "U–S": 2.72, "K–O": 2.75}, "neighbours": {"K": "3 O (2 at 2.75 and 1 at 2.82 Å) and 5 S (1 at 3.35, 2 at 3.36 and 2 at 3.58 Å)", "U": "2 O at 1.83 Å (180° apart) and 4 S at 2.72 Å [UO₂S₄ octahedron, uneven bonds, angles 83 to 97°]", "O": "1 U at 1.83 Å and 3 K (2 at 2.75 and 1 at 2.82 Å)", "S": "2 U at 2.72 Å (97° apart) and 5 K (1 at 3.35, 2 at 3.36 and 2 at 3.58 Å)"}, "shortest_distances_of_other_pairs_Å": {"K–U": 3.87, "K–K": 3.94}, "lowest_mixture_of_other_formulas": [{"formula": "K3US4", "space_group": "P2/c", "share_of_atoms": 0.357, "formation_energy_eV_per_atom": -1.65, "structure_is_from": "Alexandria"}, {"formula": "KUO3", "space_group": "Pm-3m", "share_of_atoms": 0.312, "formation_energy_eV_per_atom": -3.201, "structure_is_from": "the Materials Project"}, {"formula": "K2S3", "space_group": "Cmc2_1", "share_of_atoms": 0.179, "formation_energy_eV_per_atom": -0.955, "structure_is_from": "the Materials Project"}, {"formula": "K2U4O11", "space_group": "R-3c", "share_of_atoms": 0.152, "formation_energy_eV_per_atom": -3.354, "structure_is_by_analogy": true}], "energy_above_that_mixture_meV_per_atom": -38}, "notes_on_the_results": {"notes": ["Through its 2 O and 4 S, U shares edges with 2 U. That count leaves out K.", "The formation energy is relative to bcc K, α-U, O₂ molecules and orthorhombic S₈.", "The relaxed crystal is itself among the listed phases, one built by analogy with a form of Cs₂UO₂S₂.", "No moments survive from a start with parallel spins.", "The band gap is indirect, from a point near k = (0, 0.33, 0) to the zone-boundary point k = (0.5, 0.5, 0). The least direct gap lies at the zone-boundary point k = (0, 0, 0.5). Here k is in the reciprocal axes of the conventional cell."]}, "run_times": {"relaxation_and_ground_state": ["The learned potential PET-OMat, first guess at the structure, which DFT may not use (7 atoms): 14 s on 4 vCPUs (AMD EPYC).", "r²SCAN single point, 3 runs (7 atoms): from 6 s (45 k-points) to 16 s (240 k-points) on 4 vCPUs, summing to 31 s.", "r²SCAN relaxation (7 atoms, 54 k-points, 7 steps): 59 s on 4 vCPUs (Intel Xeon).", "r²SCAN single point with band energies, 3 runs (7 atoms, 60 k-points): from 7 s (bands at 15 k-points) to 29 s (bands at 117 k-points) on 4 vCPUs, summing to 48 s.", "r²SCAN+SOC single point with band energies (7 atoms, 45 k-points, bands at 10 k-points): 13 s on 4 vCPUs (AMD EPYC).", "r²SCAN+SOC single point with band energies (7 atoms, 45 k-points, with a search for the band edges over many further k-points): 5 s on 16 vCPUs (AMD EPYC).", "Together these used 12 vCPU-minutes."]}}